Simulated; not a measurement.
{"fragment": "AlH(acac)", "formula": "AlC5H8O2", "abbreviations": {"acac": "acetylacetonate, C5H7O2"}, "face": "Ni(111)", "about": "Part of a network of reactions for the thermal atomic layer deposition of Ni on itself. The slab was cut from the crystal at rev-vdW-DF2's lattice (a = 3.497 Å), and is 6.1 Å thick, with its lowest 50% of atoms held. It's a magnet in rev-vdW-DF2, with up to 0.7 μB on an atom, and the learned potentials that proposed its structures take no spin. In rev-vdW-DF2's tests of this slab with Cl, CO and an adatom, a finer k-mesh than the energies' moved an energy of adsorption by up to 0.01 eV (0.8%), a wider cell (where the site was the same) by 0.007 eV (0.4%), and more held layers by 0.01 eV (0.6%), where the percentages are of those energies' mean size. r²SCAN+rVV10 makes the clean slab a stronger magnet than rev-vdW-DF2 does (0.81 μB an atom against 0.65), and can stand apart on it: counted from CH₄ and H₂, it puts a C atom 0.48 eV higher, against at most 0.13 on the pure metals without spin.", "method": "Plane-wave PAW DFT. rev-vdW-DF2 made the structures and vibrations, from starts that learned potentials proposed, and r²SCAN+rVV10, optB88-vdW and RPBE are single points on those structures. optB88-vdW is close kin to rev-vdW-DF2, so their agreement shows little, and RPBE has no dispersion, so it binds large fragments too weakly. A star marks what is adsorbed. Each fragment is alone in its cell on a clean face, where a film that grows is crowded and rough. Energies are electronic, with no zero-point energy unless they say so. The slab is Ni64, with its lowest 32 atoms held, in a cell of 0.85 nm² by 25 Å, with a dipole correction. Its k-mesh is 2×2 shifted for structures and 3×3 shifted for energies, which are extrapolated from a Gaussian smearing of 0.2 eV. Each energy had a search for lower electronic states. rev-vdW-DF2's also tested for a magnet, and the other methods have spin only where it found one. Free molecules and solids were relaxed in rev-vdW-DF2 too, in cells and meshes of their own, and each method has one cutoff for them and the slab. Atoms count as bonded within 1.22 times the sum of their covalent radii plus 0.1 Å, and hollows of different stacking aren't told apart. Wavenumbers are with the slab held still, so by the reduced mass the stretch of a bond to one of its atoms is too low, by up to about half where that atom is much the lighter.", "search": "The learned potential PET-MAD relaxed 112 starts, which were made by docking it at random sites. It then tried 96 changes to the lowest. Another learned potential relaxed 144 more starts. DFT relaxed 5 of the proposed structures.", "known_errors": ["Against 9 binding energies of H, O and small molecules on Ru, Rh and Ir, derived from measurements, the mean absolute error was 0.33 eV (29% of the mean size) in rev-vdW-DF2, 0.49 (43%) in r²SCAN+rVV10, 0.33 (29%) in optB88-vdW and 0.29 (25%) in RPBE. In rev-vdW-DF2, all of them were too strong. RPBE's error is mostly that of NH₃ and two alkanes, which it binds too weakly or not at all. In rev-vdW-DF2, 7 differences between them of over 0.2 eV (0.61 on average) were 25% off, and 100% had the right sign. So rev-vdW-DF2 missed our pass mark (0.2 eV and 25%, with differences under 50% off and 85% right in sign). Trends between faces are barely tested. No measured case had a halogen, a precursor or a large ligand, or was on Mo or a compound.", "In all 26 whole reactions that were checked against tabulated enthalpies (of metal halides, carbonyls and RuO₄), all four methods put the way from the gaseous precursor to the film too far uphill, by a mean 1.6 to 1.9 eV a molecule (47% to 57% of the mean size). Their spread doesn't show this error, and how it's shared among the steps is unknown.", "A random 75 early fragments were searched again, about three times as hard and from another seed. In rev-vdW-DF2 that found a state over 0.1 eV lower (3% of a mean formation energy) in 6 of them, by at most 0.8 eV. The larger ones among them had had about 50 to 65 starts on PET-MAD, where later ones have 112."], "first_starts_that_became_something_else_on_PET-MAD": {"Al(acac)* + H*": 48, "AlH(CH3C(O)CC(CH3)O)* + H*": 6, "AlH2(CH3C(O)CC(CH3)O)*": 2, "Al(Hacac)*": 1, "others": 1}, "formation_energy_eV": {"reaction": "Al(solid) + 5 CH4(g) + 2 H2O(g) → AlH(acac)* + 8 H2(g)", "rev-vdW-DF2": 1.78, "r²SCAN+rVV10": 2.34, "optB88-vdW": 1.44, "RPBE": 3.83, "range": "2.39 eV, 102% of their mean size (0.90 eV without RPBE)", "signs": "agree"}, "in_rev-vdW-DF2": {"bonded": "Al to 3 Ni; H to 1 Ni", "bonds_to_the_slab_Å": {"Al1–Ni(s)": [2.32, 2.43, 2.44], "H16–Ni(s)": [1.56]}, "own_bonds_Å": {"C2–C6": 1.49, "Al1–O7": 1.82, "C6–O7": 1.3, "C6–C8": 1.4, "C8–C10": 1.4, "C10–C11": 1.49, "Al1–O15": 1.82, "C10–O15": 1.3, "Al1–H16": 1.85}, "bader_charge_e": 0.81, "bader_charges_e": {"Al1": 2.2, "C2": 0.01, "C6": 0.71, "O7": -1.3, "C8": -0.05, "C10": 0.71, "C11": 0.01, "O15": -1.3}, "work_function_eV": {"clean": 5.33, "with_it": 3.84}, "d_band_centre_of_the_bonded_atoms_when_clean_eV": -1.46, "moment_of_the_cell_μB": {"clean": 41.45, "with_it": 40.43}, "largest_move_of_a_slab_atom_Å": 0.15, "wavenumbers_cm-1": "33 43 53 70 82 126 136 145 167 180 234 270 329 375 383 409 527 537 617 631 696 788 797 930 935 998 1006 1007 1014 1166 1284 1331 1345 1346 1402 1409 1421 1426 1500 1518 1566 2893 2894 2993 2994 3054 3055 3119", "poses_and_their_eV_above_it_on_the_structures_mesh": [["Al to 3 Ni; H to 1 Ni", 0.0], ["Al to 3 Ni; C to 1 Ni (×2); O to 1 Ni; H to 1 Ni", 0.37], ["Al to 3 Ni; C to 1 Ni (×2); C to 2 Ni; H to 1 Ni", 0.4]], "structure_Å": "Al1 0.00 0.00 1.93; C2 0.70 3.36 4.01; H3 0.75 3.93 3.07; H4 1.51 3.69 4.67; H5 -0.28 3.57 4.46; C6 0.80 1.91 3.66; O7 -0.24 1.41 3.06; C8 1.97 1.17 3.91; H9 2.81 1.67 4.39; C10 2.07 -0.21 3.65; C11 3.29 -0.99 4.00; H12 3.01 -1.95 4.45; H13 3.97 -0.44 4.67; H14 3.82 -1.22 3.06; O15 1.13 -0.88 3.06; H16 -1.57 -0.94 1.66; Ni(s) 0.01 1.43 -0.03; Ni(s) 1.27 -0.74 -0.03; Ni(s) -1.27 -0.76 0.14"}, "run_times": ["a search for a fragment's poses with the learned potential PET-MAD (80 atoms): 849 s on 16 vCPUs (Intel Xeon).", "relaxations with a learned potential, and not DFT (80 atoms): 21 s on one shared H100.", "rev-vdW-DF2 relaxation of a slab, 6 runs (64 to 80 atoms): 78 to 1,071 s each on 16 vCPUs (AMD EPYC, Intel Xeon).", "rev-vdW-DF2 single point on a slab, with a search for lower electronic states, 3 runs (64 to 80 atoms): 123 to 237 s each on 16 vCPUs (AMD EPYC).", "r²SCAN+rVV10 single point on a slab, with a search for lower electronic states, 2 runs (64 to 80 atoms): 490 to 859 s each on 16 vCPUs (AMD EPYC).", "optB88-vdW single point on a slab, with a search for lower electronic states, 2 runs (64 to 80 atoms): 383 to 463 s each on 16 vCPUs (Intel Xeon).", "RPBE single point on a slab, with a search for lower electronic states, 2 runs (64 to 80 atoms): 187 to 232 s each on 16 vCPUs (AMD EPYC, Intel Xeon).", "rev-vdW-DF2 force constants of an adsorbate by finite differences in the DFT code, 3 runs (80 atoms): 651 to 899 s each on 16 vCPUs (AMD EPYC)."]}